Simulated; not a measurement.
{"series": "A film of a polar (Pca2₁) fluorite-type crystal (001), 8 cation planes thick, at the polar bulk's lattice, between W-ended WN(0001) electrodes", "what_changes": "the film", "about": "These values are gathered from the members' own records, and the series may have further members that aren't given here. A pair of members is compared in the methods that have both. The methods disagree on it if two put it in opposite orders, each by more than any stated margin, and it's otherwise too close to tell if one is within that margin. Signs are counted likewise. A percentage is null where the mean size is within the margin. Agreement between methods doesn't show that they're right.", "quantities": [{"quantity": "the electron barrier at the top electrode, with the polarisation pointing towards it, with HSE06's band edges, in eV", "methods_and_checks": ["Each is a shorted, periodic stack at 0 K, relaxed in r²SCAN+rVV10 in VASP from one domain, with interfaces that the learned potential PET-MAD proposed. The other methods are single points on that structure. The electrodes are strained onto the film, by amounts and in cells that can differ between members. An alloy is one ordered arrangement. A stack with an electrode of pure Fe, Co or Ni has collinear spin, and any other has no spin, even if it's magnetic. A barrier is the distance from the Fermi level to the film's band edge, extrapolated to its outermost cations along the straight line of the electrostatic potential at its middle's atoms, whose slope is the field. In a polar (001) fluorite that line is fitted with a tail from each face, which falls to 31% a plane, so its field is the one that the middle would have without the faces' distortions. The values with HSE06's edges are r²SCAN+rVV10's, moved by HSE06's shift of the edge in the film's bulk, so for one bulk their changes are r²SCAN+rVV10's own. These ideal interfaces miss our marks against measured ones, which are rough, oxidised and full of defects. Our 52 barriers with HSE06's edges are a mean of 0.6 eV (28%) off, counting three that we couldn't calculate as wholly wrong, and their changes between electrodes 0.47 eV (94%), with 71% of signs right. In GaN the Fermi level always came out too near the valence band, by up to 1.2 eV. In our own tests, HSE06 in the whole stack differed from its edges alone by a mean of 0.15 eV, and by up to 0.7 (25%). An electrode twice as thick moved two stacks' barriers by up to 0.07 eV (3%), and Quantum ESPRESSO matched VASP's PBEsol barriers to a mean of 0.01 eV (under 1%). Faces of nearly the same energy can have very different barriers, and the search can miss a lower one. Between HfO₂, Hf₀.₅Zr₀.₅O₂ and ZrO₂ on one electrode, beyond the usual shift between those films, 30% of the barriers differed by over 0.25 eV (14% of their mean), and the worst by 2.5 eV, which can reverse the change on switching. So such a difference may come from the face that was found, and not from the film or electrode."], "members": [{"member": "HfO₂", "note": "Its cell has 79 Å², with an electrode strained by up to 7%.", "HSE06's edges on r²SCAN+rVV10's line-up": 2.54}, {"member": "Hf₀.₅Zr₀.₅O₂", "note": "Its cell has 26 Å², with an electrode strained by up to 7%. It has doubts on spin.", "HSE06's edges on r²SCAN+rVV10's line-up": 2.65}, {"member": "ZrO₂", "note": "Its cell has 27 Å², with an electrode strained by up to 7%. The film is reconstructed at the face that the polarisation points away from, which can move a barrier by several tenths of an eV.", "HSE06's edges on r²SCAN+rVV10's line-up": 2.5}]}, {"quantity": "the electron barrier at the top electrode, with the polarisation pointing towards it, in eV", "methods_and_checks": ["Each is a shorted, periodic stack at 0 K, relaxed in r²SCAN+rVV10 in VASP from one domain, with interfaces that the learned potential PET-MAD proposed. The other methods are single points on that structure. The electrodes are strained onto the film, by amounts and in cells that can differ between members. An alloy is one ordered arrangement. A stack with an electrode of pure Fe, Co or Ni has collinear spin, and any other has no spin, even if it's magnetic. A barrier is the distance from the Fermi level to the film's band edge, extrapolated to its outermost cations along the straight line of the electrostatic potential at its middle's atoms, whose slope is the field. In a polar (001) fluorite that line is fitted with a tail from each face, which falls to 31% a plane, so its field is the one that the middle would have without the faces' distortions. These ideal interfaces miss our marks against measured ones, which are rough, oxidised and full of defects. Our 52 barriers with HSE06's edges are a mean of 0.6 eV (28%) off, counting three that we couldn't calculate as wholly wrong, and their changes between electrodes 0.47 eV (94%), with 71% of signs right. In GaN the Fermi level always came out too near the valence band, by up to 1.2 eV. In our own tests, HSE06 in the whole stack differed from its edges alone by a mean of 0.15 eV, and by up to 0.7 (25%). An electrode twice as thick moved two stacks' barriers by up to 0.07 eV (3%), and Quantum ESPRESSO matched VASP's PBEsol barriers to a mean of 0.01 eV (under 1%). Faces of nearly the same energy can have very different barriers, and the search can miss a lower one. Between HfO₂, Hf₀.₅Zr₀.₅O₂ and ZrO₂ on one electrode, beyond the usual shift between those films, 30% of the barriers differed by over 0.25 eV (14% of their mean), and the worst by 2.5 eV, which can reverse the change on switching. So such a difference may come from the face that was found, and not from the film or electrode."], "members": [{"member": "HfO₂", "note": "Its cell has 79 Å², with an electrode strained by up to 7%.", "r²SCAN+rVV10": 2.11, "PBEsol": 1.84, "LDA": 1.77, "RPBE": 1.97, "TASK": 2.62}, {"member": "Hf₀.₅Zr₀.₅O₂", "note": "Its cell has 26 Å², with an electrode strained by up to 7%. It has doubts on spin.", "r²SCAN+rVV10": 2.23, "PBEsol": 1.94, "LDA": 1.88, "RPBE": 2.02, "TASK": 2.61}, {"member": "ZrO₂", "note": "Its cell has 27 Å², with an electrode strained by up to 7%. The film is reconstructed at the face that the polarisation points away from, which can move a barrier by several tenths of an eV.", "r²SCAN+rVV10": 2.09, "PBEsol": 1.81, "LDA": 1.77, "RPBE": 1.88, "TASK": 2.44}], "agreement": {"margin": 0.05, "all methods": {"on_each_member's_sign": {"agree": 3, "disagree": 0}, "on_each_pair's_order": {"agree": 1, "disagree": 0, "too_close_to_tell": 2}}, "PBEsol against r²SCAN+rVV10": {"on_each_member's_sign": {"agree": 3, "disagree": 0}, "on_each_pair's_order": {"agree": 2, "disagree": 0, "too_close_to_tell": 1}, "mean_difference": -0.28, "mean_absolute_difference_as_percent_of_the_mean_size": 13.1, "mean_absolute_difference_in_changes_between_members_as_percent_of_their_mean_size": 14.3}, "LDA against r²SCAN+rVV10": {"on_each_member's_sign": {"agree": 3, "disagree": 0}, "on_each_pair's_order": {"agree": 2, "disagree": 0, "too_close_to_tell": 1}, "mean_difference": -0.337, "mean_absolute_difference_as_percent_of_the_mean_size": 15.7, "mean_absolute_difference_in_changes_between_members_as_percent_of_their_mean_size": 21.4}, "RPBE against r²SCAN+rVV10": {"on_each_member's_sign": {"agree": 3, "disagree": 0}, "on_each_pair's_order": {"agree": 1, "disagree": 0, "too_close_to_tell": 2}, "mean_difference": -0.187, "mean_absolute_difference_as_percent_of_the_mean_size": 8.7, "mean_absolute_difference_in_changes_between_members_as_percent_of_their_mean_size": 50.0}, "TASK against r²SCAN+rVV10": {"on_each_member's_sign": {"agree": 3, "disagree": 0}, "on_each_pair's_order": {"agree": 1, "disagree": 0, "too_close_to_tell": 2}, "mean_difference": 0.413, "mean_absolute_difference_as_percent_of_the_mean_size": 19.3, "mean_absolute_difference_in_changes_between_members_as_percent_of_their_mean_size": 114.3}}}, {"quantity": "the electron barrier at the top electrode, with the polarisation pointing away from it, with HSE06's band edges, in eV"}, {"quantity": "the electron barrier at the top electrode, with the polarisation pointing away from it, in eV"}, {"quantity": "the upward polarisation in the film's middle, as a share of the bulk's at the same strain, after relaxing from the upward state", "methods_and_checks": ["Each is a shorted, periodic stack at 0 K, relaxed in r²SCAN+rVV10 in VASP from one domain, with interfaces that the learned potential PET-MAD proposed. The other methods are single points on that structure. The electrodes are strained onto the film, by amounts and in cells that can differ between members. An alloy is one ordered arrangement. A stack with an electrode of pure Fe, Co or Ni has collinear spin, and any other has no spin, even if it's magnetic. The barriers' changes on switching also miss our mark. Eight are a mean of 0.7 eV (130%) from measured ones, which is worse than guessing no change. SrRuO₃'s screening length on BaTiO₃ is 2.1 and 3.4 times two measured ones. An electrode twice as thick moved two stacks' changes by 0.05 eV (14 and 10%). Faces of nearly the same energy can have very different barriers, and the search can miss a lower one. Between HfO₂, Hf₀.₅Zr₀.₅O₂ and ZrO₂ on one electrode, beyond the usual shift between those films, 30% of the barriers differed by over 0.25 eV (14% of their mean), and the worst by 2.5 eV, which can reverse the change on switching. So such a difference may come from the face that was found, and not from the film or electrode."], "members": [{"member": "HfO₂", "note": "Its cell has 79 Å², with an electrode strained by up to 7%.", "r²SCAN+rVV10": 1.07}, {"member": "Hf₀.₅Zr₀.₅O₂", "note": "Its cell has 26 Å², with an electrode strained by up to 7%. It has doubts on spin.", "r²SCAN+rVV10": 1.01}, {"member": "ZrO₂", "note": "Its cell has 27 Å², with an electrode strained by up to 7%. The film is reconstructed at the face that the polarisation points away from, which can move a barrier by several tenths of an eV.", "r²SCAN+rVV10": 1.01}]}, {"quantity": "the top electrode's electron barrier with the polarisation pointing away from it, less that with it pointing towards it, in eV"}, {"quantity": "the top electrode's effective screening length, in Å"}, {"quantity": "the field along the polarisation, in MV/cm"}, {"quantity": "the electron barrier with the polarisation pointing away from the electrode, where HSE06 was also run in the whole stack, in eV", "methods_and_checks": ["Each is a shorted, periodic stack at 0 K, relaxed in r²SCAN+rVV10 in VASP from one domain, with interfaces that the learned potential PET-MAD proposed. The other methods are single points on that structure. The electrodes are strained onto the film, by amounts and in cells that can differ between members. An alloy is one ordered arrangement. A stack with an electrode of pure Fe, Co or Ni has collinear spin, and any other has no spin, even if it's magnetic. A barrier is the distance from the Fermi level to the film's band edge, extrapolated to its outermost cations along the straight line of the electrostatic potential at its middle's atoms, whose slope is the field. In a polar (001) fluorite that line is fitted with a tail from each face, which falls to 31% a plane, so its field is the one that the middle would have without the faces' distortions. The values with HSE06's edges are r²SCAN+rVV10's, moved by HSE06's shift of the edge in the film's bulk, so for one bulk their changes are r²SCAN+rVV10's own. These ideal interfaces miss our marks against measured ones, which are rough, oxidised and full of defects. Our 52 barriers with HSE06's edges are a mean of 0.6 eV (28%) off, counting three that we couldn't calculate as wholly wrong, and their changes between electrodes 0.47 eV (94%), with 71% of signs right. In GaN the Fermi level always came out too near the valence band, by up to 1.2 eV. In our own tests, HSE06 in the whole stack differed from its edges alone by a mean of 0.15 eV, and by up to 0.7 (25%). An electrode twice as thick moved two stacks' barriers by up to 0.07 eV (3%), and Quantum ESPRESSO matched VASP's PBEsol barriers to a mean of 0.01 eV (under 1%). Faces of nearly the same energy can have very different barriers, and the search can miss a lower one. Between HfO₂, Hf₀.₅Zr₀.₅O₂ and ZrO₂ on one electrode, beyond the usual shift between those films, 30% of the barriers differed by over 0.25 eV (14% of their mean), and the worst by 2.5 eV, which can reverse the change on switching. So such a difference may come from the face that was found, and not from the film or electrode."], "members": [{"member": "Hf₀.₅Zr₀.₅O₂", "note": "Its cell has 26 Å², with an electrode strained by up to 7%. It has doubts on spin.", "HSE06's edges on r²SCAN+rVV10's line-up": 2.49, "HSE06 in the whole stack": 2.43}, {"member": "ZrO₂", "note": "Its cell has 27 Å², with an electrode strained by up to 7%. The film is reconstructed at the face that the polarisation points away from, which can move a barrier by several tenths of an eV.", "HSE06's edges on r²SCAN+rVV10's line-up": 2.29, "HSE06 in the whole stack": 2.21}], "agreement": {"margin": 0.05, "HSE06 in the whole stack against HSE06's edges on r²SCAN+rVV10's line-up": {"on_each_member's_sign": {"agree": 2, "disagree": 0}, "on_each_pair's_order": {"agree": 1, "disagree": 0}, "mean_difference": -0.07, "mean_absolute_difference_as_percent_of_the_mean_size": 2.9, "mean_absolute_difference_in_changes_between_members_as_percent_of_their_mean_size": 10.0}}}, {"quantity": "the electron barrier with the polarisation pointing towards the electrode, where HSE06 was also run in the whole stack, in eV", "methods_and_checks": ["Each is a shorted, periodic stack at 0 K, relaxed in r²SCAN+rVV10 in VASP from one domain, with interfaces that the learned potential PET-MAD proposed. The other methods are single points on that structure. The electrodes are strained onto the film, by amounts and in cells that can differ between members. An alloy is one ordered arrangement. A stack with an electrode of pure Fe, Co or Ni has collinear spin, and any other has no spin, even if it's magnetic. A barrier is the distance from the Fermi level to the film's band edge, extrapolated to its outermost cations along the straight line of the electrostatic potential at its middle's atoms, whose slope is the field. In a polar (001) fluorite that line is fitted with a tail from each face, which falls to 31% a plane, so its field is the one that the middle would have without the faces' distortions. The values with HSE06's edges are r²SCAN+rVV10's, moved by HSE06's shift of the edge in the film's bulk, so for one bulk their changes are r²SCAN+rVV10's own. These ideal interfaces miss our marks against measured ones, which are rough, oxidised and full of defects. Our 52 barriers with HSE06's edges are a mean of 0.6 eV (28%) off, counting three that we couldn't calculate as wholly wrong, and their changes between electrodes 0.47 eV (94%), with 71% of signs right. In GaN the Fermi level always came out too near the valence band, by up to 1.2 eV. In our own tests, HSE06 in the whole stack differed from its edges alone by a mean of 0.15 eV, and by up to 0.7 (25%). An electrode twice as thick moved two stacks' barriers by up to 0.07 eV (3%), and Quantum ESPRESSO matched VASP's PBEsol barriers to a mean of 0.01 eV (under 1%). Faces of nearly the same energy can have very different barriers, and the search can miss a lower one. Between HfO₂, Hf₀.₅Zr₀.₅O₂ and ZrO₂ on one electrode, beyond the usual shift between those films, 30% of the barriers differed by over 0.25 eV (14% of their mean), and the worst by 2.5 eV, which can reverse the change on switching. So such a difference may come from the face that was found, and not from the film or electrode."], "members": [{"member": "Hf₀.₅Zr₀.₅O₂", "note": "Its cell has 26 Å², with an electrode strained by up to 7%. It has doubts on spin.", "HSE06's edges on r²SCAN+rVV10's line-up": 2.65, "HSE06 in the whole stack": 2.64}, {"member": "ZrO₂", "note": "Its cell has 27 Å², with an electrode strained by up to 7%. The film is reconstructed at the face that the polarisation points away from, which can move a barrier by several tenths of an eV.", "HSE06's edges on r²SCAN+rVV10's line-up": 2.5, "HSE06 in the whole stack": 2.44}], "agreement": {"margin": 0.05, "HSE06 in the whole stack against HSE06's edges on r²SCAN+rVV10's line-up": {"on_each_member's_sign": {"agree": 2, "disagree": 0}, "on_each_pair's_order": {"agree": 1, "disagree": 0}, "mean_difference": -0.035, "mean_absolute_difference_as_percent_of_the_mean_size": 1.4, "mean_absolute_difference_in_changes_between_members_as_percent_of_their_mean_size": 33.3}}}]}